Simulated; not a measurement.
{"formula": "ZrNb4Mn5", "space_group": "P4/mmm", "property": "relaxed structure and formation energy", "method": {"name": "r²SCAN", "program": "dft", "known_error": "On magnetic metals in our tests, it missed measured formation enthalpies by 0.08 eV per atom and volumes by 2% on average. Its competing phases and elements may have used any of our builds. Put on one zero, their energies agreed within 0.13 meV per atom in nine of ten, but about one magnetic run in fifty ended in another state."}, "notes": ["A learned potential took the relaxation's first steps, and DFT finished it. No distortion of lower symmetry was looked for, except any that an order of spins or orbitals brings, so the crystal may be unstable against one.", "The hull is built from a list of measured and predicted phases of these elements, in the same method. Most of those were relaxed by a learned potential and then loosely by DFT, which in a few left the potential's cell as it was.", "In our tests the cohesive energies of 22 transition metals missed by 0.4 eV per atom on average, and a compound carries its elements' errors in proportion.", "The states at the Fermi level are averaged over about 0.1 eV.", "A label such as Nb1 counts that element's sites, in the structure's order.", "The formation energy is relative to ω-Zr (lower in r²SCAN than its usual form), bcc Nb and antiferromagnetic δ-Mn (lower in r²SCAN than its usual form).", "Our list of phases has no other structure of this formula, so none was compared.", "r²SCAN can give a metal moments that are too large, or that the real one lacks, and can choose the wrong order.", "r²SCAN's large moments on Mn made several metals' volumes over 5% too large in our tests."], "caution": "Some of these results are doubtful; see the notes after them.", "structure": {"cell": {"a": 3.065, "c": 16.426}, "sites": [["Zr", "1a", 0, 0, 0], ["Nb", "2g", 0, 0, 0.2223], ["Nb", "2g", 0, 0, 0.4076], ["Mn", "1d", 0.5, 0.5, 0.5], ["Mn", "2h", 0.5, 0.5, 0.1215], ["Mn", "2h", 0.5, 0.5, 0.3137]], "relaxed_in": "r²SCAN", "before_relaxation": {"source": "a calculated one from the Alexandria database", "space_group": "P4/mmm", "cell": {"a": 3.089, "c": 15.514}, "sites": [["Zr", "1a", 0, 0, 0], ["Nb", "2g", 0, 0, 0.2027], ["Nb", "2g", 0, 0, 0.401], ["Mn", "1d", 0.5, 0.5, 0.5], ["Mn", "2h", 0.5, 0.5, 0.1091], ["Mn", "2h", 0.5, 0.5, 0.3041]]}}, "values": {"formation_energy_eV_per_atom": 0.04, "energy_above_hull_meV_per_atom": 108, "cohesive_energy_eV_per_atom": 4.72, "band_gap_eV": 0.0, "states_at_fermi_level_per_eV_per_atom": 0.51, "unenhanced_sommerfeld_coefficient_mJ_per_K2_per_mol_of_atoms": 1.21, "density_g_per_cm3": 7.94, "volume_Å3_per_atom": 15.43, "magnetic_order": "ferrimagnetic", "kind_of_order_is_decided_in_this_method": false, "net_moment_μB_per_formula_unit": 4.57, "dimensions_of_bonding": 3, "is_polar": false, "nearest_neighbours_Å": {"Nb–Mn": 2.64, "Zr–Mn": 2.95}, "neighbours": {"Zr": "8 Mn at 2.95 Å, 4 Zr at 3.06 Å and 2 Nb at 3.65 Å", "Nb1": "8 Mn (4 at 2.64 and 4 at 2.73 Å), 5 Nb (1 at 3.04 and 4 at 3.06 Å) and 1 Zr at 3.65 Å", "Nb2": "8 Mn (4 at 2.65 and 4 at 2.66 Å) and 6 Nb (2 at 3.04 and 4 at 3.06 Å)", "Mn1": "8 Nb at 2.65 Å and 6 Mn at 3.06 Å", "Mn2": "4 Nb at 2.73 Å, 4 Zr at 2.95 Å and 5 Mn (4 at 3.06 and 1 at 3.16 Å)", "Mn3": "8 Nb (4 at 2.64 and 4 at 2.66 Å) and 6 Mn (5 at 3.06 and 1 at 3.16 Å)"}, "lowest_mixture_of_other_formulas": [{"formula": "NbMn2", "space_group": "Ama2", "share_of_atoms": 0.45, "formation_energy_eV_per_atom": -0.037}, {"formula": "ZrMn2", "space_group": "P6_3/mmc", "share_of_atoms": 0.3, "formation_energy_eV_per_atom": -0.171, "structure_is_from": "the Materials Project"}, {"formula": "Nb", "share_of_atoms": 0.25}], "energy_above_that_mixture_meV_per_atom": 108}, "notes_on_the_results": {"notes": ["The magnetic order is undecided, since the lowest states are too close to rank with confidence."]}, "run_times": {"relaxation_and_ground_state": ["The learned potential PET-OMat, first guess at the structure, which DFT may not use (10 atoms): 13 s on 4 vCPUs (AMD EPYC).", "r²SCAN single point, 18 runs (10 atoms): from 9 s (256 k-points, light settings) to 62 s (512 k-points, spin-polarised) on 4 vCPUs, summing to 8.9 min.", "r²SCAN single point, 10 runs (20 atoms, 128 k-points, spin-polarised, light settings): 9 to 26 s each on 16 vCPUs, summing to 2.9 min.", "r²SCAN relaxation, 5 runs (10 atoms): from 5 s (288 k-points, 5 steps) to 30 s (256 k-points, spin-polarised, 9 steps) on 16 vCPUs (AMD EPYC), summing to 96 s.", "r²SCAN single point, 2 runs (10 atoms, 256 k-points, spin-polarised, light settings): 74 s to 4.3 min each on 4 vCPUs.", "r²SCAN single point with band energies (10 atoms, 576 k-points, bands at 162 k-points, spin-polarised): 21 s on 16 vCPUs (AMD EPYC).", "Together these used 2.3 vCPU-hours."]}}